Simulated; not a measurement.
{"formula": "Nb6WAl", "space_group": "Amm2", "property": "optical response and colour of a metal", "method": {"name": "r²SCAN", "program": "dft", "known_error": "In our tests on 21 metals, its reflectance near 633 nm missed the measured one by 4 percentage points in the median, but by 19 to 28 in copper, TiN and AuAl₂, and in an earlier test by 38 in VN."}, "notes": ["The spectrum is that of independent particles, without local fields or spin–orbit coupling. The free electrons' damping isn't calculated, but taken as 0.1 eV. The transitions between bands are smeared by 0.1 eV, and their lifetimes, which would smooth peaks and dips, are left out.", "A reflectance is a flat surface's at normal incidence, and the colour is that of its mirror reflection in daylight. They and ε are means over polarisations. The film is free-standing and has that mean ε, and the sunlight is AM1.5G. The sphere is far smaller than the wavelength, and a value for a range is a mean over photon energy. The dip is the lowest clear local minimum from 390 to 750 nm, and its place is only rough.", "The lowest plasmon is taken as the first energy at which ε₁ rises through zero with an ε₂ under 2, or under 5 if that zero is sharp. The strongest peak of energy loss can lie far higher. Over 8 eV ε₁ often grazes zero, so the plasmon can be many eV wide, and another zero could have counted. Its energy hasn't been tested against measurement."], "values": {"unscreened_plasma_energy_of_free_electrons_eV": 4.17, "least_unscreened_plasma_energy_over_polarisations_eV": 3.27, "polarisation_of_plasmon_and_onset": "along b", "lowest_plasmon_eV": 21.49, "interband_onset_eV": null, "reflectance_percent": {"450 nm": 54, "550 nm": 63, "633 nm": 66, "650 nm": 67}, "permittivity_at_633_nm": {"ε1": -10, "ε2": 29}, "dip_in_reflectance": {"wavelength_nm": 400, "reflectance_percent": 51}, "interband_ε2": {"0.5 eV": 109, "0.75 eV": 72, "1 eV": 62, "1.25 eV": 53, "1.5 eV": 46, "2 eV": 28, "3 eV": 17, "5 eV": 14}, "plasmonic_quality_−ε1/ε2_at_633_nm": 0.35, "colour_CIELAB": {"L*": 83, "a*": 0, "b*": 7, "C*": 7}, "sunlight_absorbed_by_an_opaque_piece_percent": 34, "daylight_through_a_10_nm_film_percent": 17, "width_of_hyperbolic_range_eV": 0.0, "absorption_of_a_small_sphere_in_water_um2_per_um3": {"400 to 700 nm": 12, "700 to 1350 nm": 3.0}, "mean_interband_ε2_from_800_to_2500_nm": 64}, "structure": {"cell": {"a": 4.597, "b": 6.516, "c": 9.283}, "sites": [["Nb", "2a", 0, 0, 0], ["Nb", "2b", 0.5, 0, 0.2586], ["Nb", "4d", 0, 0.2411, 0.2581], ["Nb", "4e", 0.5, 0.2455, 0.5071], ["W", "2a", 0, 0, 0.5158], ["Al", "2b", 0.5, 0, 0.7592]], "relaxed_in": "r²SCAN", "starting_structure": "a calculated one from the Alexandria database"}, "ground_state": {"method": "r²SCAN", "program": "dft", "energy_above_hull_meV_per_atom": 44, "magnetic_order": "none"}, "notes_on_the_results": {"notes": ["The free electrons' plasma energy is 4.17 eV (3.3 along a, 5.1 along b and 4.0 along c). The plasmon is given for light polarised along b, where the crystal conducts best. That polarisation's ε₁ first rises through zero at 2.96 eV, but with an ε₂ of 17 that is too damped to count as a plasmon. The lowest zero that is sharp, or has little loss, is the plasmon at 21.49 eV.", "For light polarised along b, the ε₂ of the transitions between bands is already over 1 at 0.3 eV, the lowest energy that is looked at, so no onset is given. A clear window, in which it stays under 1 just above the plasmon, is looked for only where the plasmon lies under 5 eV.", "At 633 nm, depending on the polarisation, it reflects 69% along a, 64% along b and 65% along c, a contrast of 5 points.", "The absorption of a small sphere of it in water has no strong, clear peak between 0.5 and 5 eV, but rises to 38 μm² per μm³ by 5 eV. The sphere's plasmon needs ε₁ near −3.5 and a small ε₂.", "From 0.35 eV to 1.20 eV, ε₁ is negative for one polarisation and positive for another, and that is the widest of several such stretches. But to count as hyperbolic it has to be larger in size than ε₂ in both, and no such range is 0.05 eV wide. Within that stretch it comes nearest at 0.68 eV, where ε is 15 + 92i along a, −36 + 73i along b and −43 + 80i along c."]}, "run_times": {"this_property": ["r²SCAN single point with independent-particle optics (8 atoms, 420 k-points, 210-point k-mesh for the optics, 126 bands, k·p interpolation between the k-points): 4.1 min on 4 vCPUs (Intel Xeon)."]}}